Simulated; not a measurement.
{"material": "amorphous AlTaO₄ on GaAs", "family": "amorphous insulators on silicon, germanium and other cubic channels", "design": {"channel": "GaAs", "host": "Al", "guest": "Ta", "share": 0.5, "nitrogen": 0}, "what": "one cell of amorphous AlTaO₄", "formula": "Al18Ta18O72", "method": "Quenched from the melt with the learned potential PET-MAD, which also gave the vibrations, and relaxed with its cell in r²SCAN (our DFT code). The gap with vibrations is from one snapshot, so its difference from the gap at rest is noisy. A gap is at Γ. It passes over one filled level for every 20 anions, and up to as many empty ones that are spread over fewer than ten atoms. The optical permittivity is from r²SCAN in VASP.", "check_against_measurements": {"summary": "This method failed its check, against internal photoemission from one group on 12 channels and photoemission from seven groups on silicon. Between channels, a change in the insulator's conduction edge over the channel's valence edge was 0.68 eV off (root mean square), where 0.5 was allowed and predicting no change gives 0.70. A change of insulator was 0.69 eV off for electrons, against 0.64, and 0.87 for holes, against 0.92. Without silica, both were about twice as far off as predicting no change. Against internal photoemission, the conduction edges of insulators other than silica lay 0.5 eV too low on silicon, on average, and 0.5 eV too high on germanium. Barriers for holes were 0.7 eV too high on average, and Al₂O₃'s and HfO₂'s on silicon 0.9 to 2.3 eV too high. Nine of the alloy channels weren't compared, SiGe among them. The channel's gap, which the barrier for electrons subtracts, is unchecked, as are the density, the permittivity and the bonds.", "properties": {}}, "caveats": ["By our own rule, a cell is partly crystallised if its cations' strongest Bragg peak is over half a perfect crystal's. Glassy ones have 0.15 to 0.4 of it, and some lie between.", "The hybrid's gaps of these glasses can miss those of real films by about 2 eV either way. Silica's is 9.9 eV against a measured 8.9 (Afanas'ev and Stesmans, 2000)."], "quench_ps": 14.1, "partly_crystallised": false, "density_g_cm3": 5.511, "optical_permittivity_zz": 3.371, "gap_ev": {"r2scan": 3.947, "hse06": 5.092, "dielectric_dependent_pbe0": 6.317, "dielectric_dependent_pbe0_with_vibrations": 6.122}, "cations": {"Al": {"anions_around": 4.556, "median_bond_angstrom": 1.811}, "Ta": {"anions_around": 5.778, "median_bond_angstrom": 1.979}}, "largest_force_left_ev_angstrom": 0.009, "structure_from_learned_potential": {"lattice_angstrom": [[11.368, 0.0, 0.0], [0.0, 11.368, 0.0], [0.0, 0.0, 11.368]], "sites_fractional": [["Al", 0.2329, 0.3849, 0.2428], ["O", 0.0892, 0.3075, 0.7207], ["O", 0.154, 0.1205, 0.8933], ["Al", 0.7855, 0.6353, 0.7388], ["O", 0.2635, 0.9836, 0.6894], ["O", 0.9653, 0.4193, 0.4448], ["O", 0.5838, 0.1002, 0.0261], ["Ta", 0.0706, 0.2685, 0.8876], ["O", 0.7435, 0.1583, 0.6186], ["O", 0.7457, 0.0424, 0.1476], ["O", 0.9684, 0.1963, 0.5121], ["O", 0.6506, 0.8191, 0.4512], ["O", 0.0231, 0.3944, 0.9955], ["O", 0.5205, 0.2012, 0.7037], ["Ta", 0.6009, 0.1207, 0.5312], ["Al", 0.5186, 0.3609, 0.7025], ["Ta", 0.2783, 0.9532, 0.4994], ["O", 0.3093, 0.2765, 0.3291], ["Al", 0.7602, 0.848, 0.8274], ["Ta", 0.3325, 0.2414, 0.4865], ["O", 0.5502, 0.6432, 0.5484], ["Al", 0.7095, 0.0132, 0.9843], ["Ta", 0.8416, 0.1105, 0.7389], ["O", 0.6206, 0.4198, 0.6011], ["O", 0.4473, 0.0505, 0.8427], ["O", 0.8084, 0.3162, 0.024], ["O", 0.5072, 0.254, 0.4535], ["Ta", 0.0482, 0.7534, 0.8443], ["O", 0.8213, 0.7869, 0.2081], ["O", 0.4016, 0.8431, 0.5248], ["O", 0.8324, 0.9516, 0.7364], ["O", 0.5189, 0.9137, 0.1919], ["Al", 0.4785, 0.8998, 0.8751], ["Al", 0.7571, 0.5156, 0.2362], ["O", 0.9933, 0.7345, 0.0292], ["Ta", 0.9453, 0.3171, 0.1362], ["O", 0.0783, 0.7784, 0.689], ["O", 0.2178, 0.3729, 0.8809], ["O", 0.0168, 0.1811, 0.0466], ["Ta", 0.887, 0.2764, 0.4004], ["Al", 0.0827, 0.0298, 0.0254], ["O", 0.7258, 0.2473, 0.4243], ["Al", 0.3835, 0.096, 0.7083], ["Ta", 0.5789, 0.0643, 0.2008], ["Ta", 0.1153, 0.4934, 0.4773], ["Ta", 0.7938, 0.8052, 0.3777], ["O", 0.0287, 0.0794, 0.6904], ["Al", 0.0393, 0.7772, 0.5394], ["O", 0.3855, 0.3737, 0.5872], ["O", 0.8776, 0.7363, 0.8146], ["Ta", 0.0302, 0.5682, 0.036], ["Ta", 0.5483, 0.8076, 0.6045], ["Al", 0.5504, 0.1761, 0.8839], ["O", 0.0684, 0.9225, 0.8917], ["Ta", 0.7082, 0.4265, 0.9613], ["O", 0.6327, 0.4588, 0.3497], ["O", 0.9194, 0.2316, 0.8321], ["O", 0.4414, 0.2676, 0.9696], ["O", 0.683, 0.7526, 0.7188], ["O", 0.1789, 0.3256, 0.5279], ["O", 0.3209, 0.3663, 0.117], ["O", 0.4145, 0.0869, 0.5439], ["O", 0.9274, 0.1805, 0.2624], ["O", 0.1857, 0.5195, 0.6341], ["O", 0.6292, 0.8997, 0.9026], ["O", 0.8252, 0.9054, 0.9684], ["O", 0.2041, 0.115, 0.4939], ["O", 0.3953, 0.556, 0.9884], ["O", 0.6121, 0.3408, 0.8549], ["O", 0.7679, 0.5333, 0.8553], ["Ta", 0.669, 0.5433, 0.5027], ["O", 0.2089, 0.7264, 0.9028], ["O", 0.5569, 0.2516, 0.2104], ["O", 0.8414, 0.9657, 0.3584], ["O", 0.7193, 0.1159, 0.8587], ["O", 0.2775, 0.2096, 0.6861], ["O", 0.6672, 0.5016, 0.1024], ["O", 0.0372, 0.5825, 0.8704], ["O", 0.8936, 0.7894, 0.5047], ["O", 0.4017, 0.4228, 0.7917], ["O", 0.3058, 0.7607, 0.1791], ["O", 0.0732, 0.6466, 0.4701], ["O", 0.3079, 0.9572, 0.333], ["O", 0.2138, 0.9845, 0.0924], ["O", 0.4634, 0.8199, 0.7447], ["O", 0.7674, 0.619, 0.3588], ["Al", 0.6022, 0.3104, 0.3448], ["Al", 0.1005, 0.1915, 0.5974], ["O", 0.8267, 0.3708, 0.257], ["O", 0.083, 0.3552, 0.2166], ["O", 0.2176, 0.4936, 0.3521], ["O", 0.1377, 0.8804, 0.487], ["Al", 0.3589, 0.4039, 0.9527], ["O", 0.7986, 0.573, 0.6003], ["Al", 0.422, 0.2463, 0.1232], ["Al", 0.8963, 0.8395, 0.088], ["Ta", 0.3113, 0.6903, 0.0252], ["Al", 0.8802, 0.0341, 0.2306], ["O", 0.3998, 0.8366, 0.9948], ["O", 0.1805, 0.5807, 0.0944], ["O", 0.9795, 0.9657, 0.1322], ["O", 0.9034, 0.5227, 0.1353], ["Al", 0.1365, 0.0106, 0.777], ["O", 0.4056, 0.0986, 0.1672], ["O", 0.6038, 0.0647, 0.3699], ["Ta", 0.2527, 0.3847, 0.7045], ["Ta", 0.3416, 0.9264, 0.1741], ["O", 0.5985, 0.9748, 0.6048]]}, "structure_after_r2scan": {"lattice_angstrom": [[11.605, -0.149, -0.061], [-0.149, 11.677, -0.137], [-0.061, -0.137, 10.888]], "sites_fractional": [["Al", 0.2323, 0.3828, 0.2515], ["O", 0.1043, 0.2986, 0.7144], ["O", 0.1477, 0.1203, 0.8946], ["Al", 0.7781, 0.6382, 0.7408], ["O", 0.2607, 0.9803, 0.6885], ["O", 0.9722, 0.4156, 0.4684], ["O", 0.6034, 0.1164, 0.0117], ["Ta", 0.0728, 0.2695, 0.8878], ["O", 0.735, 0.1455, 0.6261], ["O", 0.7447, 0.0435, 0.1488], ["O", 0.9564, 0.1928, 0.5277], ["O", 0.6529, 0.8156, 0.4586], ["O", 0.0284, 0.3977, 0.0011], ["O", 0.5154, 0.1975, 0.7117], ["Ta", 0.5949, 0.11, 0.5414], ["Al", 0.518, 0.356, 0.7024], ["Ta", 0.278, 0.947, 0.4928], ["O", 0.3183, 0.2658, 0.312], ["Al", 0.7582, 0.8538, 0.8142], ["Ta", 0.3341, 0.2299, 0.4831], ["O", 0.5366, 0.6405, 0.5412], ["Al", 0.7203, 0.0168, 0.9801], ["Ta", 0.8621, 0.0999, 0.7231], ["O", 0.6118, 0.4262, 0.6025], ["O", 0.4355, 0.0516, 0.8515], ["O", 0.8184, 0.3204, 0.0223], ["O", 0.5065, 0.2419, 0.4603], ["Ta", 0.0423, 0.7556, 0.8415], ["O", 0.82, 0.7873, 0.2063], ["O", 0.3954, 0.8388, 0.5172], ["O", 0.8321, 0.9455, 0.7101], ["O", 0.5204, 0.9285, 0.1808], ["Al", 0.4794, 0.9064, 0.8737], ["Al", 0.7609, 0.5129, 0.2372], ["O", 0.993, 0.7377, 0.0323], ["Ta", 0.9489, 0.317, 0.1402], ["O", 0.0811, 0.7847, 0.683], ["O", 0.2209, 0.3724, 0.8849], ["O", 0.0185, 0.1854, 0.0522], ["Ta", 0.8848, 0.2834, 0.4137], ["Al", 0.0791, 0.0349, 0.0284], ["O", 0.7288, 0.2637, 0.438], ["Al", 0.3765, 0.091, 0.7099], ["Ta", 0.5808, 0.0757, 0.1931], ["Ta", 0.1234, 0.4895, 0.4827], ["Ta", 0.7932, 0.807, 0.3782], ["O", 0.0372, 0.071, 0.6829], ["Al", 0.0471, 0.7704, 0.5265], ["O", 0.3878, 0.365, 0.5832], ["O", 0.8765, 0.741, 0.805], ["Ta", 0.0237, 0.573, 0.0357], ["Ta", 0.5381, 0.8005, 0.5998], ["Al", 0.5247, 0.1854, 0.8937], ["O", 0.0636, 0.9228, 0.8927], ["Ta", 0.7141, 0.4211, 0.9582], ["O", 0.6335, 0.4527, 0.3479], ["O", 0.933, 0.2434, 0.8138], ["O", 0.4322, 0.2724, 0.9841], ["O", 0.6757, 0.7486, 0.7207], ["O", 0.1848, 0.3157, 0.5151], ["O", 0.3186, 0.3778, 0.1235], ["O", 0.4092, 0.0794, 0.5433], ["O", 0.9188, 0.1847, 0.269], ["O", 0.1949, 0.5106, 0.6413], ["O", 0.6293, 0.9217, 0.8839], ["O", 0.8151, 0.8929, 0.9671], ["O", 0.2031, 0.1085, 0.4859], ["O", 0.3839, 0.563, 0.9919], ["O", 0.6096, 0.3323, 0.8595], ["O", 0.7645, 0.5341, 0.8552], ["Ta", 0.6589, 0.5477, 0.4998], ["O", 0.2015, 0.7305, 0.9004], ["O", 0.5526, 0.2512, 0.2187], ["O", 0.8401, 0.9648, 0.3667], ["O", 0.7929, 0.1017, 0.8741], ["O", 0.2843, 0.2057, 0.6825], ["O", 0.6678, 0.4899, 0.1028], ["O", 0.0267, 0.5877, 0.8639], ["O", 0.9036, 0.7794, 0.494], ["O", 0.4068, 0.4158, 0.798], ["O", 0.3003, 0.7737, 0.1809], ["O", 0.0806, 0.6364, 0.47], ["O", 0.3203, 0.968, 0.3277], ["O", 0.209, 0.9902, 0.0941], ["O", 0.4588, 0.8149, 0.7468], ["O", 0.7541, 0.6222, 0.3561], ["Al", 0.6028, 0.3088, 0.3599], ["Al", 0.1021, 0.186, 0.588], ["O", 0.8382, 0.3775, 0.2653], ["O", 0.0827, 0.3584, 0.2328], ["O", 0.235, 0.4904, 0.3632], ["O", 0.1419, 0.8703, 0.4659], ["Al", 0.3587, 0.4085, 0.9628], ["O", 0.7898, 0.5758, 0.5966], ["Al", 0.4076, 0.2533, 0.1477], ["Al", 0.8966, 0.8409, 0.0859], ["Ta", 0.3025, 0.6937, 0.0259], ["Al", 0.8752, 0.0382, 0.2373], ["O", 0.3939, 0.8443, 0.9923], ["O", 0.1727, 0.5924, 0.0955], ["O", 0.9721, 0.9725, 0.1328], ["O", 0.8984, 0.5334, 0.1371], ["Al", 0.1365, 0.0057, 0.7776], ["O", 0.4112, 0.1006, 0.1492], ["O", 0.6133, 0.0704, 0.3701], ["Ta", 0.26, 0.3764, 0.7048], ["Ta", 0.344, 0.9339, 0.1586], ["O", 0.5834, 0.9679, 0.6099]]}, "run_times": ["r²SCAN and HSE06 on the channel's crystal in our DFT code (8 atoms): 46 s on 16 vCPUs (Intel Xeon).", "melt, quench and vibrations of the glass with PET-MAD, 6 runs (108 atoms): 1,697 to 1,790 s each on 4 vCPUs (AMD EPYC).", "r²SCAN relaxation of the glass in our DFT code, 6 runs (108 atoms): 125 to 575 s each on 16 vCPUs (AMD EPYC).", "levels of the glass in our DFT code, once with HSE06 and twice with dielectric-dependent PBE0, 6 runs (108 atoms): 189 to 618 s each on 16 vCPUs (AMD EPYC, Intel Xeon).", "melt and quench of the insulator on the channel with PET-MAD, 10 runs (238 atoms): 614 to 1,431 s each on 16 vCPUs (AMD EPYC, Intel Xeon).", "r²SCAN relaxation of the stack in our DFT code, 10 runs (238 atoms): 242 to 661 s each on 16 vCPUs (AMD EPYC, Intel Xeon)."]}